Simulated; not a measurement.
{"formula": "C12H12BiCl3N2", "space_group": "P-1", "property": "band gap", "method": {"name": "HSE06, without phonons or spin–orbit coupling, but for the values that name the coupling", "program": "dft", "known_error": "In our tests on 56 compounds of Tl, Pb or Bi, HSE06 without spin–orbit coupling missed the measured gap by 0.5 eV on average, and was usually too wide."}, "notes": ["The change that spin–orbit coupling makes to the gap is from HSE06 made self-consistent with it.", "In our tests on 16 gaps under 4 eV, HSE06 with the coupling was 0.2 eV narrower than measured on average, and it can be 1 eV narrower in an ionic crystal.", "Coordinates of k are in the reciprocal axes of the conventional cell."], "structure": {"cell": {"a": 8.759, "b": 9.207, "c": 10.373, "alpha": 67.97, "beta": 71.17, "gamma": 75.25}, "sites": [["N", "2i", 0.1128, 0.1392, 0.2035], ["N", "2i", 0.2571, 0.2291, 0.7436], ["H", "2i", 0.0384, 0.3182, 0.0334], ["H", "2i", 0.099, 0.4305, 0.6679], ["H", "2i", 0.216, 0.5014, 0.0152], ["H", "2i", 0.199, 0.9749, 0.3743], ["H", "2i", 0.2845, 0.6164, 0.6258], ["H", "2i", 0.2834, 0.5209, 0.3575], ["H", "2i", 0.3868, 0.1384, 0.3657], ["H", "2i", 0.3695, 0.7887, 0.223], ["H", "2i", 0.4173, 0.5516, 0.0974], ["H", "2i", 0.4298, 0.0407, 0.8146], ["H", "2i", 0.4308, 0.3522, 0.406], ["H", "2i", 0.4422, 0.6217, 0.8504], ["C", "2i", 0.1172, 0.284, 0.1054], ["C", "2i", 0.2171, 0.3848, 0.0953], ["C", "2i", 0.2081, 0.0912, 0.2945], ["C", "2i", 0.2171, 0.3868, 0.6925], ["C", "2i", 0.3187, 0.3351, 0.1885], ["C", "2i", 0.3122, 0.1844, 0.2896], ["C", "2i", 0.3218, 0.4897, 0.6683], ["C", "2i", 0.4028, 0.169, 0.7733], ["C", "2i", 0.4089, 0.4653, 0.3233], ["C", "2i", 0.4324, 0.4372, 0.1803], ["C", "2i", 0.4747, 0.4288, 0.6973], ["C", "2i", 0.4862, 0.7357, 0.2481], ["Bi", "2i", 0.0706, 0.0444, 0.7756], ["Cl", "2i", 0.0321, 0.7439, 0.4371], ["Cl", "2i", 0.182, 0.823, 0.0209], ["Cl", "2i", 0.3051, 0.9013, 0.6223]], "relaxed_in": "r²SCAN+rVV10", "starting_structure": "a measured one from the Crystallography Open Database"}, "values": {"band_gap_eV": 4.31, "gap_type": "direct", "valence_top_at": "zone-boundary point k = (0.5, 0.5, 0)", "conduction_bottom_at": "zone-boundary point k = (0.5, 0.5, 0)", "least_direct_gap_eV": 4.31, "band_gap_with_spin_orbit_eV": 3.91, "gap_type_with_spin_orbit": "indirect", "least_direct_gap_with_spin_orbit_eV": 3.96}, "ground_state": {"method": "r²SCAN+rVV10", "program": "dft", "energy_above_hull_meV_per_atom": 177, "band_gap_eV": 3.51, "band_gap_with_spin_orbit_eV": 3.26, "magnetic_order": "none"}, "run_times": {"this_property": ["HSE06 single point with band energies, 2 runs (60 atoms, 8 k-points): 28 s (bands at 1 k-point) and 35 s (bands at 4 k-points) on 32 vCPUs (AMD EPYC).", "HSE06+SOC single point with band energies (60 atoms, 8 k-points, bands at 1 k-point): 3.9 min on 32 vCPUs (AMD EPYC).", "Together these used 2.6 vCPU-hours."]}}